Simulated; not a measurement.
{"material": "amorphous Hf₀.₈Mg₀.₂O₁.₈ on Si", "family": "amorphous insulators on silicon, germanium and other cubic channels", "design": {"channel": "Si", "host": "Hf", "guest": "Mg", "share": 0.2, "nitrogen": 0}, "what": "one periodic stack of amorphous Hf₀.₈Mg₀.₂O₁.₈ and Si(001), with two interfaces", "formula": "Hf32Mg8O88Si88", "method": "A stack is periodic, with two abrupt interfaces on Si(001), and has no native oxide, interlayer, hydrogen or fixed charge. The insulator has just enough extra anions to take the electrons of the faces' cut bonds. The insulator was melted and quenched between the faces by the learned potential PET-MAD, with every mass set to 25 u, under restraints that keep the channel whole, its back bonds free of anions, the anions apart and the film unpolarised. Then r²SCAN relaxed it for up to about eight steps at one k-point, with the channel's inner planes held, and lined up the two sides by the potentials at their atoms. The insulator's edges are medians over 6 cells of the glass alone, which PET-MAD quenched and r²SCAN relaxed. They are from PBE0 with 1/ε∞ of exact exchange, in one snapshot of PET-MAD's zero-point and 300 K vibrations. The channel's edges are HSE06's at r²SCAN's lattice, with the valence edge raised as spin–orbit coupling raises r²SCAN's. The code is our DFT code, but for the channel's lattice and spin–orbit shift and the glass's ε∞, which are VASP's.", "check_against_measurements": {"summary": "This method failed its check, against internal photoemission from one group on 12 channels and photoemission from seven groups on silicon. Between channels, a change in the insulator's conduction edge over the channel's valence edge was 0.68 eV off (root mean square), where 0.5 was allowed and predicting no change gives 0.70. A change of insulator was 0.69 eV off for electrons, against 0.64, and 0.87 for holes, against 0.92. Without silica, both were about twice as far off as predicting no change. Against internal photoemission, the conduction edges of insulators other than silica lay 0.5 eV too low on silicon, on average, and 0.5 eV too high on germanium. Barriers for holes were 0.7 eV too high on average, and Al₂O₃'s and HfO₂'s on silicon 0.9 to 2.3 eV too high. Nine of the alloy channels weren't compared, SiGe among them. The channel's gap, which the barrier for electrons subtracts, is unchecked, as are the density, the permittivity and the bonds.", "properties": {}}, "caveats": ["The potential feels no long-range field, and it sets where the ions near the interface end up, and so the interface's dipole. Melting eight pairs again in r²SCAN moved their mean barriers by up to 0.7 eV, and the standard errors leave that out.", "A stack has a gap if r²SCAN gives it over 0.3 eV at its one k-point. The others are averaged in, and the mean is unsound if they are the majority.", "By our own rule, a cell is partly crystallised if its cations' strongest Bragg peak is over half a perfect crystal's. Glassy ones have 0.15 to 0.4 of it, and some lie between.", "The hybrid's gaps of these glasses can miss those of real films by about 2 eV either way. Silica's is 9.9 eV against a measured 8.9 (Afanas'ev and Stesmans, 2000)."], "against_photoemission": "This very pair wasn't compared. In the check's HfO₂ on Si, the insulator's conduction edge over the channel's valence edge is 0.65 eV below the median of 3 series of measurements (whose values span 0.1 eV), and the barrier for holes is 1.12 eV above the median of 6 series of measurements (whose values span 0.6 eV). In the check's Hf₀.₉Si₀.₁O₂ on Si, the insulator's conduction edge over the channel's valence edge is 0.25 eV below one group's measured value, and the barrier for holes is 0.63 eV above one group's measured value. This design may miss by another amount.", "this_stack": {"electron_barrier_ev": 1.477, "hole_barrier_ev": 3.595, "r2scan_gap_at_one_k_point_ev": 1.252}, "mean_of_all_stacks": {"electron_barrier_ev": 1.671, "hole_barrier_ev": 3.401, "percent_with_a_gap": 90.0}, "partly_crystallised": false, "strongest_bragg_peak_of_the_cations": 0.351, "mean_atom_of_the_channel_faces": {"bonds_to_insulator_anions": 2.0, "bonds_to_insulator_cations": 0.0, "bonds_along_the_face": 0.0, "share_with_under_four_bonds": 0.0}, "largest_force_left_ev_angstrom": 0.119, "quench_ps": 13.8, "structure_from_learned_potential": {"lattice_angstrom": [[10.88, 0.0, 0.0], [0.0, 10.88, 0.0], [0.0, 0.0, 30.448]], "sites_fractional": [["Si", 0.0426, 0.0372, 0.4475], ["Si", 0.2396, 0.2402, 0.4376], ["Si", 0.988, 0.4797, 0.4532], ["Si", 0.2693, 0.7719, 0.44], ["Si", 0.4881, 0.9619, 0.4525], ["Si", 0.7742, 0.2797, 0.4403], ["Si", 0.5472, 0.5221, 0.449], ["Si", 0.743, 0.7396, 0.4446], ["Si", 0.1198, 0.3794, 0.4001], ["Si", 0.3881, 0.1176, 0.4046], ["Si", 0.1344, 0.8898, 0.3994], ["Si", 0.3861, 0.6207, 0.405], ["Si", 0.6353, 0.3861, 0.3974], ["Si", 0.8827, 0.1256, 0.4037], ["Si", 0.6259, 0.8719, 0.4014], ["Si", 0.8878, 0.6265, 0.4049], ["Si", 0.9988, 0.2512, 0.3564], ["Si", 0.2598, 0.0085, 0.3556], ["Si", 0.0045, 0.7557, 0.3588], ["Si", 0.254, 0.5026, 0.3587], ["Si", 0.5033, 0.2521, 0.3586], ["Si", 0.7525, 0.0013, 0.359], ["Si", 0.5006, 0.7483, 0.3572], ["Si", 0.7613, 0.5106, 0.3559], ["Si", 0.125, 0.125, 0.3127], ["Si", 0.375, 0.375, 0.3127], ["Si", 0.125, 0.625, 0.3127], ["Si", 0.375, 0.875, 0.3127], ["Si", 0.625, 0.125, 0.3127], ["Si", 0.875, 0.375, 0.3127], ["Si", 0.625, 0.625, 0.3127], ["Si", 0.875, 0.875, 0.3127], ["Si", 0.0, 0.0, 0.268], ["Si", 0.25, 0.25, 0.268], ["Si", 0.0, 0.5, 0.268], ["Si", 0.25, 0.75, 0.268], ["Si", 0.5, 0.0, 0.268], ["Si", 0.75, 0.25, 0.268], ["Si", 0.5, 0.5, 0.268], ["Si", 0.75, 0.75, 0.268], ["Si", 0.125, 0.375, 0.2233], ["Si", 0.375, 0.125, 0.2233], ["Si", 0.125, 0.875, 0.2233], ["Si", 0.375, 0.625, 0.2233], ["Si", 0.625, 0.375, 0.2233], ["Si", 0.875, 0.125, 0.2233], ["Si", 0.625, 0.875, 0.2233], ["Si", 0.875, 0.625, 0.2233], ["Si", 0.0, 0.25, 0.1787], ["Si", 0.25, 0.0, 0.1787], ["Si", 0.0, 0.75, 0.1787], ["Si", 0.25, 0.5, 0.1787], ["Si", 0.5, 0.25, 0.1787], ["Si", 0.75, 0.0, 0.1787], ["Si", 0.5, 0.75, 0.1787], ["Si", 0.75, 0.5, 0.1787], ["Si", 0.125, 0.125, 0.134], ["Si", 0.375, 0.375, 0.134], ["Si", 0.125, 0.625, 0.134], ["Si", 0.375, 0.875, 0.134], ["Si", 0.625, 0.125, 0.134], ["Si", 0.875, 0.375, 0.134], ["Si", 0.625, 0.625, 0.134], ["Si", 0.875, 0.875, 0.134], ["Si", 0.0016, 0.995, 0.0896], ["Si", 0.2533, 0.251, 0.0852], ["Si", 0.0045, 0.4963, 0.0867], ["Si", 0.254, 0.7483, 0.0889], ["Si", 0.494, 0.0021, 0.089], ["Si", 0.7509, 0.2491, 0.0879], ["Si", 0.4991, 0.4952, 0.0876], ["Si", 0.7529, 0.7495, 0.0894], ["Si", 0.1298, 0.3749, 0.0373], ["Si", 0.3808, 0.1243, 0.0382], ["Si", 0.1254, 0.8685, 0.0444], ["Si", 0.3766, 0.6244, 0.0428], ["Si", 0.6213, 0.3674, 0.0411], ["Si", 0.8767, 0.1174, 0.045], ["Si", 0.6152, 0.869, 0.0482], ["Si", 0.8808, 0.6281, 0.0436], ["Si", 0.0174, 0.2191, 0.998], ["Si", 0.2271, 0.0131, 1.0], ["Si", 0.0276, 0.7248, 0.9957], ["Si", 0.2449, 0.523, 0.9927], ["Si", 0.5362, 0.2138, 0.9891], ["Si", 0.7303, 0.9987, 0.0059], ["Si", 0.5232, 0.7291, 0.9979], ["Si", 0.7305, 0.5221, 0.0048], ["O", 0.3428, 0.9607, 0.6677], ["O", 0.1233, 0.2287, 0.7245], ["O", 0.3728, 0.73, 0.719], ["O", 0.2359, 0.2691, 0.5508], ["Hf", 0.8941, 0.8773, 0.5372], ["O", 0.956, 0.2411, 0.9505], ["O", 0.9421, 0.1999, 0.6607], ["O", 0.499, 0.8738, 0.6078], ["Hf", 0.9484, 0.4077, 0.8245], ["O", 0.6892, 0.2413, 0.4815], ["O", 0.7717, 0.9024, 0.9681], ["O", 0.1074, 0.5419, 0.5896], ["O", 0.7821, 0.5233, 0.827], ["O", 0.0293, 0.5113, 0.5043], ["Hf", 0.4356, 0.6876, 0.7802], ["Mg", 0.5902, 0.8589, 0.8424], ["Mg", 0.7534, 0.8579, 0.6398], ["Hf", 0.1474, 0.6701, 0.5351], ["Hf", 0.2243, 0.8384, 0.7034], ["Hf", 0.1311, 0.8647, 0.9077], ["Hf", 0.6963, 0.8739, 0.7394], ["O", 0.2925, 0.9411, 0.7581], ["Hf", 0.1291, 0.1927, 0.7929], ["O", 0.1919, 0.0761, 0.602], ["Hf", 0.0875, 0.1283, 0.5461], ["O", 0.2188, 0.8329, 0.5534], ["O", 0.0175, 0.2351, 0.8434], ["O", 0.2903, 0.1471, 0.8123], ["O", 0.0961, 0.974, 0.6877], ["O", 0.5693, 0.0449, 0.727], ["O", 0.2561, 0.7325, 0.9054], ["O", 0.9614, 0.5772, 0.7776], ["O", 0.8039, 0.0262, 0.7496], ["Hf", 0.1901, 0.5815, 0.6462], ["O", 0.8231, 0.6773, 0.8948], ["Hf", 0.3488, 0.4041, 0.5244], ["O", 0.7739, 0.4385, 0.5511], ["O", 0.0555, 0.0272, 0.7864], ["O", 0.332, 0.4913, 0.6701], ["Hf", 0.7452, 0.5116, 0.9009], ["O", 0.3309, 0.4922, 0.9496], ["O", 0.5563, 0.985, 0.4995], ["Hf", 0.9427, 0.3754, 0.6926], ["O", 0.7896, 0.4649, 0.9607], ["O", 0.831, 0.53, 0.7055], ["Hf", 0.356, 0.2127, 0.6029], ["O", 0.51, 0.296, 0.8497], ["O", 0.0677, 0.8093, 0.7512], ["O", 0.772, 0.8536, 0.8467], ["O", 0.1278, 0.1201, 0.988], ["O", 0.2887, 0.7451, 0.6369], ["O", 0.3326, 0.4898, 0.7682], ["O", 0.4124, 0.0565, 0.5708], ["Mg", 0.4606, 0.7472, 0.6626], ["Hf", 0.5971, 0.1471, 0.8737], ["O", 0.2415, 0.9397, 0.8617], ["Hf", 0.27, 0.3755, 0.7163], ["O", 0.6958, 0.0281, 0.6348], ["O", 0.5531, 0.8344, 0.7786], ["O", 0.0073, 0.9985, 0.4984], ["Hf", 0.8396, 0.8904, 0.9091], ["Hf", 0.4149, 0.0851, 0.7701], ["O", 0.2553, 0.9504, 0.9518], ["O", 0.6441, 0.6335, 0.4616], ["O", 0.5713, 0.0954, 0.8064], ["O", 0.8543, 0.8311, 0.6944], ["Hf", 0.9017, 0.1806, 0.8931], ["O", 0.9126, 0.4236, 0.6311], ["O", 0.5631, 0.514, 0.9032], ["O", 0.9782, 0.2643, 0.5578], ["Hf", 0.2042, 0.5357, 0.8205], ["O", 0.8713, 0.3325, 0.7599], ["Hf", 0.4082, 0.6308, 0.9027], ["O", 0.2517, 0.7074, 0.8017], ["Hf", 0.7212, 0.1777, 0.7759], ["Hf", 0.8849, 0.6985, 0.8311], ["O", 0.9767, 0.7307, 0.5535], ["Hf", 0.5973, 0.9965, 0.5632], ["Mg", 0.438, 0.3742, 0.9021], ["O", 0.9858, 0.0026, 0.9004], ["O", 0.7385, 0.872, 0.5721], ["Mg", 0.477, 0.3801, 0.7917], ["O", 0.8106, 0.8199, 0.4822], ["O", 0.6326, 0.6284, 0.9878], ["O", 0.1697, 0.7092, 0.4723], ["O", 0.2475, 0.2658, 0.6541], ["O", 0.1309, 0.6205, 0.9818], ["O", 0.0917, 0.7041, 0.6798], ["O", 0.8531, 0.3675, 0.8821], ["Hf", 0.5314, 0.0217, 0.6649], ["O", 0.9933, 0.7943, 0.9484], ["O", 0.5249, 0.4468, 0.4959], ["Mg", 0.8306, 0.1349, 0.6092], ["O", 0.4902, 0.1842, 0.645], ["O", 0.1016, 0.4632, 0.6936], ["O", 0.767, 0.1932, 0.8363], ["O", 0.7951, 0.731, 0.7684], ["O", 0.3153, 0.3386, 0.4662], ["O", 0.8813, 0.3734, 0.4586], ["Mg", 0.3887, 0.9044, 0.9111], ["Hf", 0.1644, 0.8832, 0.8068], ["O", 0.4742, 0.7671, 0.9482], ["O", 0.5675, 0.5636, 0.7703], ["O", 0.5124, 0.2385, 0.9363], ["O", 0.3024, 0.5692, 0.5369], ["O", 0.7563, 0.0685, 0.9041], ["O", 0.6871, 0.1613, 0.5651], ["O", 0.6388, 0.1049, 0.9863], ["O", 0.6371, 0.3377, 0.76], ["O", 0.4727, 0.7207, 0.8492], ["O", 0.9537, 0.0267, 0.5778], ["Hf", 0.9459, 0.6836, 0.7231], ["O", 0.3719, 0.8675, 0.4614], ["Hf", 0.7349, 0.4966, 0.763], ["Hf", 0.1138, 0.1387, 0.6645], ["Hf", 0.9496, 0.4411, 0.5683], ["O", 0.0333, 0.8024, 0.8491], ["O", 0.3339, 0.494, 0.8619], ["O", 0.1427, 0.1476, 0.4677], ["Mg", 0.9672, 0.9619, 0.734], ["Hf", 0.3128, 0.9118, 0.5994], ["O", 0.4716, 0.3281, 0.5672], ["Hf", 0.6448, 0.3243, 0.5363], ["O", 0.1252, 0.3851, 0.7914], ["O", 0.5183, 0.9854, 0.8807], ["O", 0.0403, 0.5428, 0.8534], ["O", 0.3901, 0.2497, 0.742], ["O", 0.6126, 0.8274, 0.6825]]}, "structure_after_r2scan": {"lattice_angstrom": [[10.88, 0.0, 0.0], [0.0, 10.88, 0.0], [0.0, 0.0, 30.448]], "sites_fractional": [["Si", 0.0369, 0.0374, 0.4484], ["Si", 0.2326, 0.2418, 0.4384], ["Si", 0.9792, 0.4789, 0.4544], ["Si", 0.2663, 0.7692, 0.4405], ["Si", 0.4779, 0.9628, 0.4534], ["Si", 0.7692, 0.2793, 0.4411], ["Si", 0.5429, 0.5235, 0.4497], ["Si", 0.736, 0.7403, 0.4468], ["Si", 0.1136, 0.3803, 0.401], ["Si", 0.3828, 0.1192, 0.406], ["Si", 0.1304, 0.8886, 0.4008], ["Si", 0.3833, 0.6199, 0.4051], ["Si", 0.632, 0.3868, 0.3983], ["Si", 0.8785, 0.1255, 0.4045], ["Si", 0.6207, 0.8736, 0.4034], ["Si", 0.8828, 0.6283, 0.4069], ["Si", 0.9966, 0.25, 0.3565], ["Si", 0.2573, 0.007, 0.3563], ["Si", 0.002, 0.754, 0.3592], ["Si", 0.2517, 0.5008, 0.3588], ["Si", 0.5015, 0.251, 0.3589], ["Si", 0.7498, 0.9994, 0.3593], ["Si", 0.4998, 0.7479, 0.3575], ["Si", 0.7598, 0.5101, 0.3565], ["Si", 0.125, 0.125, 0.3127], ["Si", 0.375, 0.375, 0.3127], ["Si", 0.125, 0.625, 0.3127], ["Si", 0.375, 0.875, 0.3127], ["Si", 0.625, 0.125, 0.3127], ["Si", 0.875, 0.375, 0.3127], ["Si", 0.625, 0.625, 0.3127], ["Si", 0.875, 0.875, 0.3127], ["Si", 0.0, 0.0, 0.268], ["Si", 0.25, 0.25, 0.268], ["Si", 0.0, 0.5, 0.268], ["Si", 0.25, 0.75, 0.268], ["Si", 0.5, 0.0, 0.268], ["Si", 0.75, 0.25, 0.268], ["Si", 0.5, 0.5, 0.268], ["Si", 0.75, 0.75, 0.268], ["Si", 0.125, 0.375, 0.2233], ["Si", 0.375, 0.125, 0.2233], ["Si", 0.125, 0.875, 0.2233], ["Si", 0.375, 0.625, 0.2233], ["Si", 0.625, 0.375, 0.2233], ["Si", 0.875, 0.125, 0.2233], ["Si", 0.625, 0.875, 0.2233], ["Si", 0.875, 0.625, 0.2233], ["Si", 0.0, 0.25, 0.1787], ["Si", 0.25, 0.0, 0.1787], ["Si", 0.0, 0.75, 0.1787], ["Si", 0.25, 0.5, 0.1787], ["Si", 0.5, 0.25, 0.1787], ["Si", 0.75, 0.0, 0.1787], ["Si", 0.5, 0.75, 0.1787], ["Si", 0.75, 0.5, 0.1787], ["Si", 0.125, 0.125, 0.134], ["Si", 0.375, 0.375, 0.134], ["Si", 0.125, 0.625, 0.134], ["Si", 0.375, 0.875, 0.134], ["Si", 0.625, 0.125, 0.134], ["Si", 0.875, 0.375, 0.134], ["Si", 0.625, 0.625, 0.134], ["Si", 0.875, 0.875, 0.134], ["Si", 0.0006, 0.9962, 0.09], ["Si", 0.2507, 0.2519, 0.0858], ["Si", 0.0036, 0.4971, 0.087], ["Si", 0.2527, 0.7484, 0.0894], ["Si", 0.4934, 0.0021, 0.09], ["Si", 0.7514, 0.2485, 0.0887], ["Si", 0.4978, 0.4963, 0.0883], ["Si", 0.7511, 0.7495, 0.0901], ["Si", 0.1258, 0.3741, 0.0374], ["Si", 0.377, 0.1234, 0.0401], ["Si", 0.123, 0.8683, 0.0454], ["Si", 0.3723, 0.6221, 0.0433], ["Si", 0.6208, 0.3675, 0.0432], ["Si", 0.8751, 0.1173, 0.0452], ["Si", 0.6105, 0.8659, 0.0493], ["Si", 0.8773, 0.6277, 0.0443], ["Si", 0.0141, 0.2189, 0.9981], ["Si", 0.2238, 0.0131, 0.0017], ["Si", 0.0231, 0.7255, 0.9978], ["Si", 0.239, 0.5226, 0.9935], ["Si", 0.5345, 0.2136, 0.9948], ["Si", 0.727, 0.9968, 0.0087], ["Si", 0.5166, 0.7265, 0.9992], ["Si", 0.7264, 0.5215, 0.006], ["O", 0.3473, 0.9515, 0.6702], ["O", 0.0647, 0.2404, 0.7182], ["O", 0.3632, 0.7326, 0.721], ["O", 0.229, 0.2693, 0.552], ["Hf", 0.8861, 0.8844, 0.5388], ["O", 0.9562, 0.2432, 0.9498], ["O", 0.9015, 0.1949, 0.6605], ["O", 0.4827, 0.8482, 0.6004], ["Hf", 0.9376, 0.4033, 0.825], ["O", 0.6827, 0.2386, 0.482], ["O", 0.7643, 0.9018, 0.9697], ["O", 0.0808, 0.5508, 0.5923], ["O", 0.7775, 0.5254, 0.825], ["O", 0.0173, 0.5138, 0.5061], ["Hf", 0.4207, 0.708, 0.7839], ["Mg", 0.5781, 0.8848, 0.8432], ["Mg", 0.7389, 0.8688, 0.6431], ["Hf", 0.1362, 0.6687, 0.5356], ["Hf", 0.2128, 0.8418, 0.7055], ["Hf", 0.125, 0.8667, 0.9111], ["Hf", 0.6903, 0.8745, 0.7407], ["O", 0.2853, 0.9351, 0.7632], ["Hf", 0.1249, 0.1953, 0.7889], ["O", 0.1869, 0.0754, 0.6008], ["Hf", 0.0824, 0.1337, 0.5458], ["O", 0.2125, 0.831, 0.5539], ["O", 0.0059, 0.2315, 0.8401], ["O", 0.2729, 0.1457, 0.8202], ["O", 0.093, 0.9854, 0.6889], ["O", 0.55, 0.0777, 0.7313], ["O", 0.2433, 0.7302, 0.909], ["O", 0.9839, 0.6022, 0.7851], ["O", 0.7864, 0.0288, 0.7523], ["Hf", 0.1706, 0.5875, 0.6469], ["O", 0.8134, 0.6758, 0.8949], ["Hf", 0.3415, 0.4072, 0.5262], ["O", 0.7578, 0.4323, 0.5542], ["O", 0.0467, 0.0326, 0.7857], ["O", 0.3033, 0.4858, 0.6697], ["Hf", 0.7361, 0.5108, 0.9012], ["O", 0.3208, 0.4925, 0.9486], ["O", 0.5355, 0.9899, 0.5025], ["Hf", 0.9211, 0.3675, 0.6954], ["O", 0.7807, 0.4665, 0.9606], ["O", 0.8153, 0.5306, 0.714], ["Hf", 0.3386, 0.2233, 0.6071], ["O", 0.4921, 0.2985, 0.8572], ["O", 0.0543, 0.819, 0.7523], ["O", 0.7586, 0.8603, 0.8489], ["O", 0.1245, 0.1195, 0.9889], ["O", 0.2697, 0.751, 0.6401], ["O", 0.3084, 0.4768, 0.7661], ["O", 0.4225, 0.0639, 0.5895], ["Mg", 0.4475, 0.767, 0.6636], ["Hf", 0.5874, 0.153, 0.8792], ["O", 0.2317, 0.9338, 0.8632], ["Hf", 0.2293, 0.3754, 0.7155], ["O", 0.6703, 0.0376, 0.6372], ["O", 0.544, 0.8462, 0.7798], ["O", 0.9983, 0.0021, 0.5], ["Hf", 0.8327, 0.8954, 0.9111], ["Hf", 0.3904, 0.0847, 0.7761], ["O", 0.2514, 0.9502, 0.9533], ["O", 0.6385, 0.6335, 0.4647], ["O", 0.5496, 0.0892, 0.8133], ["O", 0.8447, 0.8338, 0.6967], ["Hf", 0.8973, 0.1806, 0.893], ["O", 0.8952, 0.4235, 0.6342], ["O", 0.5539, 0.5193, 0.9031], ["O", 0.977, 0.2696, 0.5618], ["Hf", 0.1825, 0.5387, 0.8146], ["O", 0.8323, 0.3315, 0.7614], ["Hf", 0.3959, 0.6337, 0.9011], ["O", 0.2356, 0.7131, 0.802], ["Hf", 0.6908, 0.1779, 0.7779], ["Hf", 0.8671, 0.7078, 0.832], ["O", 0.9704, 0.7409, 0.5546], ["Hf", 0.5845, 0.9882, 0.5653], ["Mg", 0.4316, 0.3772, 0.9107], ["O", 0.9802, 0.0049, 0.902], ["O", 0.7365, 0.8817, 0.5772], ["Mg", 0.4497, 0.4127, 0.8078], ["O", 0.7972, 0.8211, 0.4862], ["O", 0.6269, 0.6267, 0.9901], ["O", 0.1726, 0.7005, 0.4738], ["O", 0.2058, 0.269, 0.6521], ["O", 0.1254, 0.6207, 0.9838], ["O", 0.0804, 0.7121, 0.6832], ["O", 0.8379, 0.364, 0.882], ["Hf", 0.5109, 0.0527, 0.6689], ["O", 0.9854, 0.7953, 0.9508], ["O", 0.515, 0.4484, 0.4969], ["Mg", 0.8084, 0.1363, 0.608], ["O", 0.4565, 0.2168, 0.6571], ["O", 0.0714, 0.4793, 0.6964], ["O", 0.7468, 0.1902, 0.8377], ["O", 0.7857, 0.7332, 0.77], ["O", 0.3013, 0.3408, 0.469], ["O", 0.8745, 0.3715, 0.462], ["Mg", 0.3822, 0.8976, 0.9114], ["Hf", 0.1449, 0.8854, 0.8092], ["O", 0.4652, 0.7608, 0.9496], ["O", 0.5437, 0.5731, 0.7815], ["O", 0.5125, 0.244, 0.9423], ["O", 0.285, 0.5629, 0.5471], ["O", 0.753, 0.0735, 0.9077], ["O", 0.6715, 0.1579, 0.565], ["O", 0.6361, 0.1048, 0.9905], ["O", 0.5933, 0.3386, 0.7687], ["O", 0.4537, 0.7506, 0.8533], ["O", 0.9499, 0.0364, 0.5817], ["Hf", 0.9395, 0.6804, 0.7264], ["O", 0.3656, 0.8647, 0.4636], ["Hf", 0.7013, 0.488, 0.7658], ["Hf", 0.0759, 0.1388, 0.6575], ["Hf", 0.9334, 0.4426, 0.5711], ["O", 0.0176, 0.8029, 0.8521], ["O", 0.333, 0.5104, 0.8532], ["O", 0.1367, 0.1483, 0.4693], ["Mg", 0.9551, 0.9694, 0.7336], ["Hf", 0.3057, 0.9063, 0.6003], ["O", 0.4605, 0.3276, 0.5693], ["Hf", 0.6312, 0.3203, 0.5361], ["O", 0.1013, 0.3836, 0.7846], ["O", 0.5136, 0.9929, 0.8897], ["O", 0.0482, 0.5072, 0.8582], ["O", 0.299, 0.2145, 0.742], ["O", 0.5987, 0.8417, 0.685]]}, "definitions": "The barrier for holes is the channel's valence edge less the insulator's, and that for electrons is the insulator's conduction edge less the channel's. By our own rule, the glass's valence edge passes over one filled level for every 20 anions, which in oxides usually puts it 0.2 to 0.7 eV under the highest, and with nitrogen can put it further. Its conduction edge passes over up to as many empty levels that are spread over fewer than ten atoms.", "run_times": ["r²SCAN and HSE06 on the channel's crystal in our DFT code (8 atoms): 26 s on 16 vCPUs (Intel Xeon).", "melt, quench and vibrations of the glass with PET-MAD, 6 runs (98 atoms): 1,162 to 2,651 s each on 4 vCPUs (AMD EPYC, Intel Xeon).", "r²SCAN relaxation of the glass in our DFT code, 6 runs (98 atoms): 187 to 298 s each on 16 vCPUs (AMD EPYC).", "levels of the glass in our DFT code, once with HSE06 and twice with dielectric-dependent PBE0, 6 runs (98 atoms): 358 to 426 s each on 16 vCPUs (AMD EPYC).", "melt and quench of the insulator on the channel with PET-MAD, 10 runs (216 atoms): 717 to 1,215 s each on 16 vCPUs (AMD EPYC, Intel Xeon).", "r²SCAN relaxation of the stack in our DFT code, 10 runs (216 atoms): 126 to 201 s each on 16 vCPUs (AMD EPYC, Intel Xeon)."]}